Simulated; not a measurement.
{"material": "amorphous SiO₂/largely crystalline HfO₂ with an oxide layer of 50% Ca and 50% Sr", "family": "dipole layers between amorphous silica and largely crystalline hafnia", "design": {"dopant": "Sr", "codopant": "Ca", "share": 50}, "added_cations_1e14_per_cm2": {"Ca": 3.63, "Sr": 3.63}, "method": "Learned potentials made this structure. NEP89 quenched the two films, and PET-MAD relaxed them, and then, with every mass set to 25 u, melted the middle of the stack at 5000 K, held it at 3200 K for 4.5 ps, cooled it to 1400 K in 9 ps and then to 100 K, and relaxed it. r²SCAN at 500 eV (PAW, Γ point, dipole correction) then relaxed it for up to 12 steps, towards 0.12 eV/Å. Atoms tagged 0 stayed where the potentials put them, and those tagged 2 moved as one body. The undoped stacks' and crystalline oxides' values were calculated beforehand in the DFT code, with the same PAW files. A threshold shift is the vacuum step of a blank, which is the same stack with a layer of HfO₂, less this stack's.", "check_against_measurements": "This method missed its check: for six elements, differences between mean shifts were 0.32 V off, where 0.25 was allowed and predicting no change gives 0.44. That supports a large change's direction, and not its size. The other quantities are unchecked. No measured shift was compared for Ca. Measured with Sr alone, in other stacks: the most negative of five caps of unknown dose (Kirsch et al., Applied Physics Letters, 2008), whose shifts were 0.25 to 0.6 V in size (Sivasubramani et al., VLSI Symposium 2007).", "limits": "There is no silicon channel, gate metal or fixed charge, and the layer was put at the interface by hand. The potentials have no explicit long-range electrostatics. PET-MAD's energies favour large dipoles more than r²SCAN's do, so it probably exaggerates differences between layers. The slab's free faces can set its gap. The melt's height is fixed by an assumed volume for each oxide, which the added thickness mostly repeats.", "note": "This is one small glass. Its step scatters from glass to glass by 0.6 to 1.2 V, depending on the layer, so only the mean of many is a prediction. A state's shares are as the DFT code divides it among the atoms, and another division would give other shares.", "zero_of_the_shifts": "The blank only adds HfO₂ to HfO₂, which should shift nothing, yet its vacuum step lies 0.26 ± 0.05 V from that of the stack with no layer, for an unknown cause. So the zero of these shifts is unsure by about that much, and those from the blank were mostly more negative than the measured ones.", "threshold_shift_of_all_cells_V": {"mean": -1.178, "standard_error": 0.075, "cells": 127, "mean_from_the_stack_with_no_layer": -0.917}, "r2SCAN": {"vacuum_step_hafnia_less_silica_eV": -1.815, "slab_gap_eV": 2.852, "highest_filled_state_shares": {"O": 0.94, "Si": 0.03, "Hf": 0.0, "Ca": 0.03, "Sr": 0.0}, "lowest_empty_state_shares": {"O": 0.41, "Si": 0.0, "Hf": 0.59, "Ca": 0.0, "Sr": 0.0}, "threshold_shift_V": -0.091, "largest_force_left_eV_per_angstrom": 0.216, "dopants": {"Ca": {"effective_coordination_number": 5.01, "oxygen_bond_angstrom": 2.315, "share_of_its_oxygens_on_Si": 0.63, "share_of_its_oxygens_on_Hf": 0.58}, "Sr": {"effective_coordination_number": 5.1, "oxygen_bond_angstrom": 2.531, "share_of_its_oxygens_on_Si": 0.76, "share_of_its_oxygens_on_Hf": 0.47}}, "Si_O_Si_bridges": 39, "oxygens_on_one_Si": 18, "O_O_bonds": 0}, "structure_from_the_learned_potentials": {"cell_angstrom": [10.5, 10.5, 29.0], "elements": "O O O O O Si O Si O O O O Si O Si O Si O Si O O O O Si O Si Si Si O Si O O O Si O Si Si O Si Si O O Si O O Si O Si O O O O O O O Si Si O O O O Si O O O O O O Si O O Si O Hf O O O O Hf Hf O O Hf O O Hf O O Hf O Hf O O O O O Hf O Hf O O O O O O O Hf O O O Hf Hf Hf O O Hf O Hf Hf O O O Hf Hf Hf O O O O O O Hf Hf Hf O O Hf O O O O O O Hf O Ca O O Ca Sr O O Ca O O Sr Sr Ca O Sr", "tags": "0001011101010110011000000001011011100000001011011100110001011111101111011222212112112211212122221211222212212112211212122211112221121112111112121111111111111111", "positions_angstrom": [[1.98, 3.914, 7.965], [7.871, 2.614, 8.083], [5.545, 5.747, 6.587], [5.764, 9.137, 10.688], [4.013, 0.08, 6.007], [2.397, 2.062, 11.433], [3.309, 2.607, 10.198], [0.998, 4.873, 11.702], [9.98, 6.447, 5.205], [10.214, 3.632, 15.368], [4.756, 4.007, 8.355], [7.66, 0.269, 10.483], [0.583, 4.335, 8.695], [8.211, 8.05, 10.112], [4.636, 8.81, 9.57], [0.914, 9.46, 8.944], [7.845, 2.907, 6.468], [1.4, 3.246, 11.906], [2.093, 10.422, 9.522], [8.814, 4.104, 5.947], [8.344, 1.584, 5.632], [6.611, 7.559, 8.264], [1.002, 4.284, 5.551], [5.262, 9.753, 6.623], [1.362, 9.98, 6.431], [8.335, 0.04, 6.155], [10.143, 5.045, 6.046], [4.832, 10.056, 15.806], [5.351, 8.254, 6.0], [4.904, 6.318, 11.014], [6.883, 2.601, 18.078], [2.798, 0.661, 8.258], [7.02, 7.554, 17.991], [10.254, 1.982, 15.45], [7.032, 1.759, 12.581], [9.176, 7.733, 5.844], [5.084, 4.227, 6.785], [10.095, 8.07, 7.14], [2.203, 3.553, 6.377], [0.196, 9.522, 7.496], [6.27, 3.27, 6.217], [4.989, 9.603, 8.21], [7.119, 1.738, 10.995], [9.394, 0.018, 7.41], [8.316, 2.877, 10.651], [4.636, 3.451, 9.89], [2.123, 1.965, 6.072], [3.38, 5.276, 16.227], [7.195, 0.098, 18.153], [4.504, 4.752, 10.853], [6.756, 10.362, 6.494], [8.835, 9.25, 5.226], [2.001, 5.819, 12.481], [7.551, 9.002, 12.579], [10.26, 2.956, 8.867], [2.582, 0.539, 6.659], [6.294, 7.138, 6.717], [3.286, 9.526, 10.207], [7.734, 7.048, 6.036], [4.293, 7.225, 9.749], [8.2, 5.164, 9.153], [7.481, 6.696, 9.497], [6.519, 6.247, 10.7], [4.855, 5.984, 16.23], [1.522, 0.88, 10.67], [10.331, 5.324, 7.648], [5.851, 2.398, 10.211], [0.826, 5.099, 10.078], [8.655, 3.501, 9.193], [10.098, 4.962, 12.519], [3.7, 4.014, 5.969], [7.405, 9.215, 11.007], [10.426, 2.669, 18.205], [1.772, 7.392, 22.267], [5.27, 0.709, 23.795], [0.022, 1.023, 21.968], [5.269, 3.516, 23.733], [1.734, 2.334, 20.098], [8.773, 2.142, 22.262], [6.963, 3.876, 19.641], [8.668, 2.45, 20.1], [1.77, 0.71, 23.79], [3.516, 3.602, 19.594], [8.684, 5.067, 19.885], [5.274, 8.77, 23.741], [5.273, 7.393, 22.271], [7.474, 4.451, 14.489], [3.42, 10.084, 14.968], [3.523, 10.058, 23.366], [0.251, 7.796, 17.983], [0.024, 10.06, 23.364], [7.252, 5.056, 17.839], [3.522, 1.024, 21.975], [8.772, 5.957, 23.792], [5.267, 5.956, 23.794], [7.026, 8.801, 21.79], [3.692, 8.898, 19.642], [0.022, 6.276, 21.973], [1.475, 1.344, 18.318], [5.222, 7.584, 20.078], [1.77, 5.956, 23.788], [3.522, 6.276, 21.972], [1.768, 3.517, 23.727], [7.021, 6.277, 21.979], [2.122, 6.379, 16.232], [3.515, 3.546, 21.777], [0.019, 4.806, 23.357], [5.248, 2.458, 20.066], [0.022, 8.797, 21.786], [10.097, 0.138, 18.826], [0.182, 8.908, 19.645], [3.518, 4.806, 23.359], [5.271, 2.142, 22.266], [1.827, 4.878, 19.944], [5.199, 4.935, 19.536], [7.023, 10.059, 23.371], [5.842, 9.136, 14.966], [1.771, 2.141, 22.259], [8.618, 1.437, 18.28], [1.775, 8.768, 23.736], [8.771, 3.518, 23.731], [0.017, 3.547, 21.774], [8.365, 4.336, 16.111], [8.792, 6.526, 18.256], [5.406, 6.451, 18.178], [4.454, 9.732, 17.377], [7.02, 3.55, 21.78], [7.022, 1.027, 21.981], [8.774, 8.769, 23.744], [3.03, 4.149, 15.176], [3.508, 7.434, 18.196], [7.02, 4.807, 23.364], [1.758, 6.266, 18.456], [5.364, 1.084, 18.221], [8.966, 7.851, 19.962], [8.777, 0.71, 23.792], [10.426, 3.954, 19.733], [4.999, 10.348, 19.78], [3.409, 2.056, 18.136], [2.019, 9.949, 18.854], [5.335, 1.113, 16.006], [3.531, 8.8, 21.785], [1.79, 7.654, 20.137], [8.773, 7.396, 22.272], [3.2, 4.776, 17.826], [3.262, 1.961, 14.801], [0.009, 5.28, 18.184], [3.211, 1.391, 12.642], [6.954, 9.046, 19.64], [7.665, 0.258, 14.288], [8.822, 1.772, 16.295], [9.917, 1.38, 14.021], [8.87, 3.252, 12.943], [8.947, 6.19, 16.21], [4.76, 7.014, 12.443], [4.087, 9.423, 12.676], [2.071, 8.858, 16.488], [0.998, 5.339, 14.42], [1.085, 1.321, 16.221], [6.553, 6.876, 14.073]]}, "structure_after_r2SCAN": {"cell_angstrom": [10.5, 10.5, 29.0], "elements": "O O O O O Si O Si O O O O Si O Si O Si O Si O O O O Si O Si Si Si O Si O O O Si O Si Si O Si Si O O Si O O Si O Si O O O O O O O Si Si O O O O Si O O O O O O Si O O Si O Hf O O O O Hf Hf O O Hf O O Hf O O Hf O Hf O O O O O Hf O Hf O O O O O O O Hf O O O Hf Hf Hf O O Hf O Hf Hf O O O Hf Hf Hf O O O O O O Hf Hf Hf O O Hf O O O O O O Hf O Ca O O Ca Sr O O Ca O O Sr Sr Ca O Sr", "tags": "0001011101010110011000000001011011100000001011011100110001011111101111011222212112112211212122221211222212212112211212122211112221121112111112121111111111111111", "positions_angstrom": [[1.98, 3.914, 7.965], [7.871, 2.614, 8.083], [5.545, 5.747, 6.587], [5.786, 9.121, 10.644], [4.013, 0.08, 6.007], [2.369, 2.1, 11.397], [3.26, 2.651, 10.152], [0.915, 4.886, 11.702], [9.98, 6.447, 5.205], [9.827, 3.553, 15.248], [4.756, 4.007, 8.355], [7.671, 0.254, 10.416], [0.583, 4.335, 8.695], [8.251, 8.03, 10.053], [4.628, 8.803, 9.554], [0.914, 9.46, 8.944], [7.845, 2.907, 6.468], [1.394, 3.282, 11.903], [2.092, 10.424, 9.522], [8.814, 4.104, 5.947], [8.344, 1.584, 5.632], [6.611, 7.559, 8.264], [1.002, 4.284, 5.551], [5.262, 9.753, 6.623], [1.362, 9.98, 6.431], [8.335, 0.04, 6.155], [10.143, 5.045, 6.046], [4.876, 10.225, 15.7], [5.351, 8.254, 6.0], [4.883, 6.335, 10.968], [7.277, 3.124, 17.528], [2.798, 0.661, 8.258], [7.036, 7.964, 17.61], [10.242, 1.936, 15.221], [6.976, 1.678, 12.528], [9.176, 7.733, 5.844], [5.084, 4.227, 6.785], [10.095, 8.07, 7.14], [2.203, 3.553, 6.377], [0.196, 9.522, 7.496], [6.27, 3.27, 6.217], [4.989, 9.603, 8.21], [7.091, 1.705, 10.939], [9.394, 0.018, 7.41], [8.269, 2.864, 10.63], [4.616, 3.451, 9.878], [2.123, 1.965, 6.072], [3.312, 5.57, 15.914], [7.171, 0.597, 18.172], [4.519, 4.755, 10.849], [6.756, 10.362, 6.494], [8.835, 9.25, 5.226], [1.826, 5.877, 12.533], [7.604, 8.943, 12.485], [10.26, 2.956, 8.867], [2.582, 0.539, 6.659], [6.294, 7.138, 6.717], [3.295, 9.534, 10.208], [7.734, 7.048, 6.036], [4.285, 7.217, 9.684], [8.193, 5.159, 9.144], [7.484, 6.684, 9.475], [6.51, 6.282, 10.689], [4.795, 6.26, 15.908], [1.512, 0.889, 10.66], [10.331, 5.324, 7.648], [5.801, 2.357, 10.188], [0.81, 5.108, 10.075], [8.656, 3.498, 9.187], [9.966, 4.932, 12.434], [3.7, 4.014, 5.969], [7.431, 9.193, 10.92], [10.463, 2.987, 17.859], [1.778, 7.792, 21.942], [5.275, 1.109, 23.47], [0.027, 1.422, 21.643], [5.274, 3.916, 23.408], [1.748, 2.71, 19.783], [8.778, 2.542, 21.937], [6.997, 4.258, 19.276], [8.697, 2.865, 19.805], [1.775, 1.109, 23.465], [3.516, 3.997, 19.262], [8.688, 5.441, 19.513], [5.279, 9.169, 23.416], [5.278, 7.793, 21.946], [7.222, 4.55, 14.334], [3.451, 10.249, 14.916], [3.528, 10.458, 23.041], [0.149, 8.142, 17.647], [0.029, 10.46, 23.039], [7.103, 5.526, 17.582], [3.527, 1.424, 21.65], [8.778, 6.357, 23.467], [5.272, 6.356, 23.47], [7.031, 9.201, 21.465], [3.666, 9.236, 19.259], [0.027, 6.676, 21.648], [1.518, 1.663, 18.028], [5.2, 7.938, 19.724], [1.776, 6.356, 23.463], [3.527, 6.676, 21.647], [1.774, 3.916, 23.402], [7.026, 6.677, 21.654], [2.045, 6.664, 15.918], [3.52, 3.946, 21.452], [0.024, 5.205, 23.032], [5.355, 2.84, 19.653], [0.027, 9.196, 21.462], [10.19, 0.565, 18.822], [0.166, 9.234, 19.343], [3.523, 5.206, 23.034], [5.276, 2.542, 21.941], [1.831, 5.252, 19.642], [5.176, 5.299, 19.211], [7.028, 10.459, 23.046], [5.858, 9.302, 14.834], [1.776, 2.541, 21.934], [8.725, 1.723, 18.044], [1.78, 9.167, 23.411], [8.776, 3.918, 23.406], [0.022, 3.947, 21.449], [8.118, 4.535, 15.954], [8.778, 6.883, 17.908], [5.392, 6.84, 17.842], [4.659, 9.933, 17.309], [7.025, 3.95, 21.455], [7.027, 1.427, 21.656], [8.779, 9.168, 23.419], [2.913, 4.351, 14.992], [3.461, 7.759, 17.823], [7.025, 5.207, 23.038], [1.746, 6.619, 18.132], [5.33, 1.386, 18.029], [8.946, 8.193, 19.657], [8.782, 1.11, 23.467], [10.446, 4.291, 19.39], [4.888, 10.747, 19.595], [3.428, 2.407, 17.842], [2.006, 10.228, 18.386], [5.343, 1.305, 15.867], [3.536, 9.2, 21.46], [1.788, 8.026, 19.808], [8.778, 7.795, 21.947], [3.147, 5.109, 17.529], [3.334, 2.185, 14.66], [0.016, 5.616, 17.853], [3.246, 1.445, 12.571], [6.913, 9.352, 19.331], [7.807, 0.149, 14.139], [9.115, 1.157, 16.142], [9.972, 1.419, 13.747], [8.696, 3.287, 12.912], [8.88, 6.36, 15.878], [4.694, 7.082, 12.363], [4.198, 9.572, 12.63], [1.719, 9.165, 15.996], [0.722, 5.404, 14.405], [1.208, 1.544, 15.921], [6.544, 6.957, 13.89]]}, "run_times": ["melt and quench of 2 cells with the learned potential PET-MAD, 64 runs (160 atoms): 1,929 to 5,325 s each on 4 vCPUs (AMD EPYC, Intel Xeon).", "r²SCAN relaxation, 127 runs (160 atoms): 106 to 887 s each on 16 vCPUs (AMD EPYC, Intel Xeon).", "HSE06 single point, 4 runs (160 atoms): 398 to 723 s each on 16 vCPUs (AMD EPYC, Intel Xeon)."]}